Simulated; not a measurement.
{"formula": "Sc4FeAu3", "space_group": "P4/mmm", "property": "magnetic ground state among collinear orders", "method": {"name": "r²SCAN", "program": "dft", "known_error": "On metals of V to Ni other than oxides and halides in our tests, it told rightly whether a magnet has a net moment or is an antiferromagnet in 82 of 96, made strong magnets' net moments 14% too large on average, and gave moments to 13 of 22 that have no magnetic order. Its competing phases and elements may have used any of our builds. Put on one zero, their energies agreed within 0.13 meV per atom in nine of ten, but about one magnetic run in fifty ended in another state."}, "notes": ["The moments are spins alone, and a site's is that within a sphere whose radius is about 0.4 of its atom's shortest bond.", "A label such as Sc1 counts that element's sites, in the structure's order.", "The values with spin–orbit coupling rest on a further run, with no atom moved and the spins started along c. All the others leave it out.", "Moments that are too large can reverse the polarisation's sign, as they do in iron.", "r²SCAN puts the magnetic metals Cr, Fe and Co too low in energy beside many of their compounds, so one that has been made can seem unstable, most of all where that element is among its competing phases.", "In our tests r²SCAN made most magnetic metals' net moments too large, a few by over half. A weak moment can be several times too large, and even a large one may not be real."], "caution": "Some of these results are doubtful; see the notes after them.", "values": {"magnetic_order": "ferromagnetic", "kind_of_order_is_decided_in_this_method": false, "net_moment_μB_per_formula_unit": 1.02, "magnetisation_T": 0.079, "site_moments_μB": {"Sc1": -0.35, "Fe": 2.41}, "spin_polarisation_at_fermi_level_percent": -24, "with_spin_orbit": {"sizes_of_spin_moments_μB": {"Sc": {"from": 0.01, "to": 0.35}, "Fe": 2.38}, "net_spin_moment_μB_per_formula_unit": 1.03}, "without_it_on_the_same_k_points": {"sizes_of_spin_moments_μB": {"Sc": {"from": 0.01, "to": 0.35}, "Fe": 2.39}, "net_spin_moment_μB_per_formula_unit": 1.02}, "list_of_orders": [{"order": "spins opposed in none of the Fe–Fe pairs at 3.33 Å and all at 13.47 Å", "energy_meV_per_magnetic_atom": -4.6}, {"order": "spins opposed in none of the Fe–Fe pairs at 3.33 Å and half at 13.47 Å", "energy_meV_per_magnetic_atom": 0.0}, {"order": "parallel spins", "energy_meV_per_magnetic_atom": 0}, {"order": "spins opposed in half of the Fe–Fe pairs at 3.33 Å and none at 13.47 Å", "energy_meV_per_magnetic_atom": 57}, {"order": "spins opposed in all of the Fe–Fe pairs at 3.33 Å and all at 13.47 Å (1.5 μB on Fe)", "energy_meV_per_magnetic_atom": 157}]}, "structure": {"cell": {"a": 3.329, "c": 13.471}, "sites": [["Sc", "2g", 0, 0, 0.1144], ["Sc", "2g", 0, 0, 0.3711], ["Fe", "1c", 0.5, 0.5, 0], ["Au", "1d", 0.5, 0.5, 0.5], ["Au", "2h", 0.5, 0.5, 0.244]], "relaxed_in": "r²SCAN", "starting_structure": "a guess, made by putting other elements into a known structure and scaling its cell"}, "ground_state": {"method": "r²SCAN", "program": "dft", "energy_above_hull_meV_per_atom": 75}, "notes_on_the_results": {"notes": ["By their coarse meshes of k-points, the list's energies can be several meV off.", "The polarisation is averaged over about 0.1 eV, and is negative since it favours the minority spin.", "The magnetic order is undecided, since the lowest states are too close to rank with confidence. One of them has opposed spins and no net moment, and the values are for another. The opposed moments on Sc are too small to count in the order's name, and over 0.5 μB they would make it ferrimagnetic.", "This is the lowest state found from 11 collinear starts. The list's distances and energies, per Fe, are from rougher runs with fewer k-points, on the structure relaxed from parallel spins. With the full k-points, and relaxed only where that promised a gain, the best other state lies 1.1 meV per Fe higher. The list leaves out further states, from +66 up."]}}